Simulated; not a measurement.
{"formula": "LaBiO3", "space_group": "P2_1/c", "property": "Bader charges", "method": {"name": "r²SCAN, with Bader's analysis of the density", "program": "our DFT code", "known_error": "In our tests on over 100 crystals, our DFT code's and VASP's mean charges of an element differed by 0.01 e in the median, and by about 0.3 e at most, in perchlorates, where our DFT code's match a calculation with all the electrons."}, "notes": ["Sites are numbered by element in the order of the structure's list, and are given only where an element's atoms differ by 0.05 e or more.", "A Bader charge is not an oxidation state: in a salt it's usually smaller, and in an alloy it also counts how the atoms share the space.", "Our own script averages the atoms' charges, and gives any maximum of the density on a bond between two like atoms of a non-metal or metalloid to those atoms.", "The values leave out spin–orbit coupling.", "The remaining notes are on the crystal's structure and ground state.", "With spin–orbit coupling a gap in r²SCAN is usually too narrow, so it needn't be nearer the real one than the gap without."], "caution": "The crystal's structure or ground state is in some doubt; see the notes after the results.", "structure": {"cell": {"a": 7.193, "b": 6.224, "c": 7.78, "beta": 100.84}, "sites": [["La", "4e", 0.144, 0.1989, 0.1582], ["Bi", "4e", 0.4033, 0.7362, 0.0553], ["O", "4e", 0.0346, 0.6489, 0.6513], ["O", "4e", 0.3197, 0.1213, 0.4552], ["O", "4e", 0.5188, 0.0578, 0.187]], "relaxed_in": "r²SCAN", "starting_structure": "a calculated one from the Alexandria database"}, "values": {"mean_charges_e": {"La": 2.11, "Bi": 1.85, "O": -1.32}, "charges_of_unlike_sites_e": {"O1": -1.37, "O2": -1.3, "O3": -1.3}, "mean_basin_volumes_Å3": {"La": 20.2, "Bi": 19.7, "O": 15.2}}, "ground_state": {"method": "r²SCAN", "program": "our DFT code", "energy_above_hull_meV_per_atom": 130, "magnetic_order": "none"}, "notes_on_the_results": {"notes": ["The remaining notes are on the crystal's structure and ground state.", "Another structure of this formula, one built by analogy with a form of LaAsO₃, in space group P2_1/m, lies 52 meV per atom below the crystal.", "Without spin–orbit coupling, a wide gap in r²SCAN of an oxide of Bi is typically within about 10% of the measured edge of absorption."]}, "run_times": {"this_property": ["Our DFT code, r²SCAN single point with Bader charges (20 atoms, 120 k-points): 14 s on 16 vCPUs (AMD EPYC)."]}}